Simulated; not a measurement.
{"material": "amorphous Ta₄₀Ti₃₆Si₂₄", "nominal_atomic_percent": {"Si": 24.0, "Ta": 40.0, "Ti": 36.0}, "how_its_cells_were_made": "The learned potential PET-MAD-S 1.6 cooled 6 melts of about 100 atoms (starting temperature 2700 to 3100 K) at 30 to 34 K/ps, with its pressure corrected to DFT's, to 45% of their starting temperature, and then to 300 K in a few ps. VASP, in r²SCAN at one k-point, without spin, then relaxed each glass's atoms and volume at 0 K. So fast a quench leaves more disorder than a real glass has, and the composition may really crystallise or unmix.", "cell": "Number 6 of 6. One cell's values scatter about the glass's.", "atoms_in_the_cell": {"Si": 24, "Ta": 40, "Ti": 36}, "structure": {"method": "A learned potential's quench, relaxed in r²SCAN by VASP.", "cubic_cell_side_angstrom": 11.892, "positions_angstrom": {"Si": [[0.28, 1.66, 7.1], [5.38, 6.39, 6.67], [2.53, 9.58, 1.57], [3.85, 1.73, 8.37], [11.6, 4.4, 9.7], [8.86, 11.11, 6.47], [6.01, 10.88, 0.28], [11.39, 8.72, 7.15], [8.6, 9.66, 3.43], [6.73, 4.03, 11.22], [0.92, 2.52, 0.69], [0.42, 5.21, 6.76], [2.0, 1.96, 3.4], [2.54, 7.91, 4.92], [9.59, 7.54, 6.13], [6.45, 2.56, 4.29], [8.38, 7.01, 9.29], [5.55, 10.65, 5.31], [0.54, 11.58, 10.84], [9.1, 1.24, 2.62], [0.72, 9.73, 3.63], [4.87, 7.9, 10.52], [6.37, 6.45, 2.18], [0.16, 6.6, 0.7]], "Ta": [[3.24, 9.19, 8.88], [10.63, 8.3, 2.4], [1.77, 0.11, 8.55], [8.51, 2.55, 0.39], [1.69, 7.34, 7.45], [4.53, 5.58, 11.84], [7.04, 6.7, 11.43], [10.87, 5.53, 2.83], [0.02, 7.16, 4.98], [3.49, 2.79, 1.32], [2.87, 10.5, 11.11], [0.41, 9.32, 9.44], [1.35, 0.04, 1.71], [5.74, 1.28, 6.54], [4.25, 3.56, 10.08], [10.08, 1.44, 5.28], [8.65, 6.96, 3.83], [1.87, 3.56, 8.29], [2.99, 5.48, 5.68], [4.83, 8.46, 1.2], [7.34, 9.35, 10.53], [7.4, 8.86, 5.71], [6.25, 5.4, 9.1], [11.31, 2.46, 2.84], [4.44, 0.77, 3.97], [7.8, 0.28, 10.66], [0.62, 3.35, 5.16], [3.97, 3.45, 4.12], [10.67, 6.47, 8.24], [4.9, 3.84, 7.1], [2.57, 1.47, 10.87], [4.28, 8.67, 6.52], [8.88, 1.1, 8.18], [8.57, 11.0, 1.17], [3.95, 5.71, 2.68], [7.68, 0.12, 4.43], [10.78, 0.81, 0.55], [6.55, 1.09, 1.99], [3.62, 6.06, 8.9], [1.71, 7.4, 2.59]], "Ti": [[1.51, 9.95, 6.42], [7.86, 3.11, 6.45], [11.09, 11.31, 7.65], [10.01, 10.56, 10.59], [9.06, 9.17, 8.17], [6.11, 10.3, 2.84], [10.39, 3.47, 7.6], [1.47, 4.5, 2.46], [10.75, 11.29, 2.9], [10.94, 4.21, 0.34], [8.99, 4.57, 9.98], [3.33, 10.14, 3.94], [6.08, 3.82, 1.89], [6.35, 5.17, 4.54], [3.79, 11.4, 6.9], [8.63, 5.4, 1.21], [5.21, 7.77, 4.08], [10.03, 4.92, 5.45], [7.77, 8.38, 1.39], [3.98, 11.73, 1.44], [0.77, 0.19, 4.87], [1.93, 4.56, 11.28], [2.79, 1.89, 6.06], [6.72, 2.45, 9.04], [5.44, 1.67, 11.6], [4.97, 11.62, 9.68], [6.68, 10.78, 7.76], [9.89, 7.64, 11.26], [10.47, 9.82, 5.13], [0.69, 6.66, 10.07], [0.2, 9.41, 0.45], [2.52, 7.66, 11.66], [11.32, 1.87, 9.82], [7.94, 5.89, 6.99], [6.24, 8.14, 8.39], [8.63, 3.6, 3.4]]}}, "density": {"method": "The volume that VASP's r²SCAN gave after the learned potential's quench.", "known_error": "Against 31 measured amorphous metals it was 3% high on average, and its root-mean-square error in a change was 9%.", "g_per_cm3": 9.51}, "resistivity": {"method": "Calculated by the Kubo–Greenwood formula, in r²SCAN without spin, by our plane-wave PAW DFT code, at 500 eV on a shifted 3×3×3 mesh. The formula's delta function is broadened to a half-width of 0.1 eV at 1/e of its height. The conductivity is averaged over the axes. The structure is VASP's relaxed one, with no thermal motion, so the temperature enters only by the Fermi function. Spin–orbit coupling, localisation beyond the cell, and a real sample's impurities, voids and surfaces are left out.", "known_error": "It narrowly missed our bar on 93 measured amorphous metals with under 40% of Mn, Fe and Co. It was about 10% low on average, and the root-mean-square error of the logarithm was 26% (32% among films), against 53% for one constant. By a split made afterwards, the 71 that are based on transition metals give 21% against 28%, with 83% of clearly different pairs in the right order, where our bar is 85%. All ten that measure over 300 µΩ cm came out at 0.4 to 0.7 of that. Only one of the 93 held nitrogen, and none was a boride or phosphide of an early transition metal.", "cautions": ["Some of these results are doubtful; see the notes after them."], "at_300_k_microohm_cm": 200.0, "at_other_broadenings_microohm_cm": {"0.05 eV": 214.0, "0.2 eV": 194.0, "0.4 eV": 185.0}, "notes_on_the_results": {"cautions": ["In this cell, the program found no broadening at which the conductivity is level at 300 K.", "The ten checked alloys that were calculated at over 200 µΩ cm came out at 0.5 to 1.4 of their measured values, and mostly too low."]}}, "density_of_states": {"method": "Our sums over the same levels, in r²SCAN without spin, by our plane-wave PAW DFT code, each broadened by exp(−x²/s²) with s = 0.15 eV, and counting both spins.", "known_error": "It wasn't checked against measurements. A measured Sommerfeld coefficient is larger than the bare one, by the electrons' coupling to vibrations and spins.", "at_the_fermi_level_per_ev_and_atom": 0.75}, "run_times": ["r²SCAN ground state and Kubo–Greenwood sums in our DFT code (100 atoms): 276 s on 16 vCPUs (AMD EPYC)."]}